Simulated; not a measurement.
{"series": "decomposition of an adsorbed fragment, as the crystal changes (reaction: SiH₂Cl* → SiH₂* + Cl*; face: (001)-2×1; cover of the other sites: none; site: the two atoms of one dimer; other atom's group: Cl)", "what_changes": "the crystal", "about": "These values are gathered from the members' own records, and the series may have further members that aren't given here. A pair of members is compared in the methods that have both. The methods disagree on it if two put it in opposite orders, each by more than any stated margin, and it's otherwise too close to tell if one is within that margin. Signs are counted likewise. A percentage is null where the mean size is within the margin. Agreement between methods doesn't show that they're right.", "quantities": [{"quantity": "the barrier from the lowest earlier minimum on the surface to the saddle, in eV", "methods_and_checks": ["Plane-wave PAW DFT on slabs in the DFT code, with no zero-point terms. A learned potential proposed the structures, r²SCAN+rVV10 converged them, and any other method is a single point on those. This sort of step missed our check against measurements. Against a barrier that we estimated from the measured lifetime of SiH₃ on Si(001) and an assumed prefactor, with zero-point terms added and the lowest of our mechanisms, r²SCAN+rVV10 was 0.34 eV too low (36% of its size). On the same structures the error was 0.34 eV (37%) in HSE06-D3(BJ), 0.53 eV (56%) in rev-vdW-DF2, 0.40 eV (43%) in RPBE. RPBE has no dispersion term, so can put a state that dispersion binds, as it does a large adsorbed molecule, far too high. The methods' agreement is therefore also counted without it."], "members": [{"member": "Ge, at the two atoms of one dimer (Ge–SiH₂Cl and Ge–Cl)", "note": "Its own record lists a doubt.", "r²SCAN+rVV10": 1.39, "HSE06-D3(BJ)": 1.57, "rev-vdW-DF2": 1.18, "RPBE": 1.45}, {"member": "Si, at the two atoms of one dimer (Si–SiH₂Cl and Si–Cl)", "note": "Its own record lists a doubt.", "r²SCAN+rVV10": 0.56, "HSE06-D3(BJ)": 0.55, "rev-vdW-DF2": 0.49, "RPBE": 0.72}], "agreement": {"margin": 0.03, "all methods but RPBE": {"on_each_member's_sign": {"agree": 2, "disagree": 0}, "on_each_pair's_order": {"agree": 1, "disagree": 0}}, "all methods": {"on_each_member's_sign": {"agree": 2, "disagree": 0}, "on_each_pair's_order": {"agree": 1, "disagree": 0}}, "HSE06-D3(BJ) against r²SCAN+rVV10": {"on_each_member's_sign": {"agree": 2, "disagree": 0}, "on_each_pair's_order": {"agree": 1, "disagree": 0}, "mean_difference": 0.085, "mean_absolute_difference_as_percent_of_the_mean_size": 9.7, "mean_absolute_difference_in_changes_between_members_as_percent_of_their_mean_size": 22.9}, "rev-vdW-DF2 against r²SCAN+rVV10": {"on_each_member's_sign": {"agree": 2, "disagree": 0}, "on_each_pair's_order": {"agree": 1, "disagree": 0}, "mean_difference": -0.14, "mean_absolute_difference_as_percent_of_the_mean_size": 14.4, "mean_absolute_difference_in_changes_between_members_as_percent_of_their_mean_size": 16.9}, "RPBE against r²SCAN+rVV10": {"on_each_member's_sign": {"agree": 2, "disagree": 0}, "on_each_pair's_order": {"agree": 1, "disagree": 0}, "mean_difference": 0.11, "mean_absolute_difference_as_percent_of_the_mean_size": 11.3, "mean_absolute_difference_in_changes_between_members_as_percent_of_their_mean_size": 12.0}}}, {"quantity": "the largest rise on the whole way from the reactants to the products, any desorption included, in eV", "methods_and_checks": ["Plane-wave PAW DFT on slabs in the DFT code, with no zero-point terms. A learned potential proposed the structures, r²SCAN+rVV10 converged them, and any other method is a single point on those. This sort of step missed our check against measurements. Against a barrier that we estimated from the measured lifetime of SiH₃ on Si(001) and an assumed prefactor, with zero-point terms added and the lowest of our mechanisms, r²SCAN+rVV10 was 0.34 eV too low (36% of its size). On the same structures the error was 0.34 eV (37%) in HSE06-D3(BJ), 0.53 eV (56%) in rev-vdW-DF2, 0.40 eV (43%) in RPBE. RPBE has no dispersion term, so can put a state that dispersion binds, as it does a large adsorbed molecule, far too high. The methods' agreement is therefore also counted without it."], "members": [{"member": "Ge, at the two atoms of one dimer (Ge–SiH₂Cl and Ge–Cl)", "note": "Its own record lists a doubt.", "r²SCAN+rVV10": 1.39, "HSE06-D3(BJ)": 1.57, "rev-vdW-DF2": 1.18, "RPBE": 1.45}, {"member": "Si, at the two atoms of one dimer (Si–SiH₂Cl and Si–Cl)", "note": "Its own record lists a doubt.", "r²SCAN+rVV10": 0.56, "HSE06-D3(BJ)": 0.55, "rev-vdW-DF2": 0.49, "RPBE": 0.72}], "agreement": {"margin": 0.03, "all methods but RPBE": {"on_each_member's_sign": {"agree": 2, "disagree": 0}, "on_each_pair's_order": {"agree": 1, "disagree": 0}}, "all methods": {"on_each_member's_sign": {"agree": 2, "disagree": 0}, "on_each_pair's_order": {"agree": 1, "disagree": 0}}, "HSE06-D3(BJ) against r²SCAN+rVV10": {"on_each_member's_sign": {"agree": 2, "disagree": 0}, "on_each_pair's_order": {"agree": 1, "disagree": 0}, "mean_difference": 0.085, "mean_absolute_difference_as_percent_of_the_mean_size": 9.7, "mean_absolute_difference_in_changes_between_members_as_percent_of_their_mean_size": 22.9}, "rev-vdW-DF2 against r²SCAN+rVV10": {"on_each_member's_sign": {"agree": 2, "disagree": 0}, "on_each_pair's_order": {"agree": 1, "disagree": 0}, "mean_difference": -0.14, "mean_absolute_difference_as_percent_of_the_mean_size": 14.4, "mean_absolute_difference_in_changes_between_members_as_percent_of_their_mean_size": 16.9}, "RPBE against r²SCAN+rVV10": {"on_each_member's_sign": {"agree": 2, "disagree": 0}, "on_each_pair's_order": {"agree": 1, "disagree": 0}, "mean_difference": 0.11, "mean_absolute_difference_as_percent_of_the_mean_size": 11.3, "mean_absolute_difference_in_changes_between_members_as_percent_of_their_mean_size": 12.0}}}, {"quantity": "the reaction energy, in eV", "methods_and_checks": ["Plane-wave PAW DFT on slabs in the DFT code, with no zero-point terms. A learned potential proposed the structures, r²SCAN+rVV10 converged them, and any other method is a single point on those. This sort of step missed our check against measurements. Against a barrier that we estimated from the measured lifetime of SiH₃ on Si(001) and an assumed prefactor, with zero-point terms added and the lowest of our mechanisms, r²SCAN+rVV10 was 0.34 eV too low (36% of its size). On the same structures the error was 0.34 eV (37%) in HSE06-D3(BJ), 0.53 eV (56%) in rev-vdW-DF2, 0.40 eV (43%) in RPBE. RPBE has no dispersion term, so can put a state that dispersion binds, as it does a large adsorbed molecule, far too high. The methods' agreement is therefore also counted without it."], "members": [{"member": "Ge, at the two atoms of one dimer (Ge–SiH₂Cl and Ge–Cl)", "note": "Its own record lists a doubt.", "r²SCAN+rVV10": 0.02, "HSE06-D3(BJ)": 0.08, "rev-vdW-DF2": 0.14, "RPBE": 0.15}, {"member": "Si, at the two atoms of one dimer (Si–SiH₂Cl and Si–Cl)", "note": "Its own record lists a doubt.", "r²SCAN+rVV10": -0.8, "HSE06-D3(BJ)": -0.75, "rev-vdW-DF2": -0.69, "RPBE": -0.65}], "agreement": {"margin": 0.03, "all methods but RPBE": {"on_each_member's_sign": {"agree": 1, "disagree": 0, "too_close_to_tell": 1}, "on_each_pair's_order": {"agree": 1, "disagree": 0}}, "all methods": {"on_each_member's_sign": {"agree": 1, "disagree": 0, "too_close_to_tell": 1}, "on_each_pair's_order": {"agree": 1, "disagree": 0}}, "HSE06-D3(BJ) against r²SCAN+rVV10": {"on_each_member's_sign": {"agree": 1, "disagree": 0, "too_close_to_tell": 1}, "on_each_pair's_order": {"agree": 1, "disagree": 0}, "mean_difference": 0.055, "mean_absolute_difference_as_percent_of_the_mean_size": 13.4, "mean_absolute_difference_in_changes_between_members_as_percent_of_their_mean_size": 1.2}, "rev-vdW-DF2 against r²SCAN+rVV10": {"on_each_member's_sign": {"agree": 1, "disagree": 0, "too_close_to_tell": 1}, "on_each_pair's_order": {"agree": 1, "disagree": 0}, "mean_difference": 0.115, "mean_absolute_difference_as_percent_of_the_mean_size": 28.0, "mean_absolute_difference_in_changes_between_members_as_percent_of_their_mean_size": 1.2}, "RPBE against r²SCAN+rVV10": {"on_each_member's_sign": {"agree": 1, "disagree": 0, "too_close_to_tell": 1}, "on_each_pair's_order": {"agree": 1, "disagree": 0}, "mean_difference": 0.14, "mean_absolute_difference_as_percent_of_the_mean_size": 34.1, "mean_absolute_difference_in_changes_between_members_as_percent_of_their_mean_size": 2.4}}}]}